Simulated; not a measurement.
{"step": "Al(CH3CH(CH2)CH3)3* → Al(CH3CH(CH2)CH3)2* + CH3CH(CH2)CH3*", "abbreviations": {"CH3CH(CH2)CH3": "isobutyl, C4H9"}, "face": "γ-TiAl(110)", "about": "Part of a network of reactions for the thermal atomic layer deposition of TiAl on itself. The slab was cut from the crystal at rev-vdW-DF2's lattice (a = 2.808, c = 4.064 Å), and is 8.4 Å thick, with its lowest 57% of atoms held and Al outermost. Its indices are those of the usual four-atom cell, whose a is √2 times that one. In rev-vdW-DF2 it had the lowest surface energy, by only 1 to 3%, of 8 endings of 5 low-index faces that aren't polar, each in its smallest cell, at chemical potentials midway between those of the film's equilibria with its two neighbouring solids. In rev-vdW-DF2's tests of this slab with Cl, CO and an adatom, a finer k-mesh than the energies' moved an energy of adsorption by up to 0.02 eV (1.3%), a wider cell (where the site was the same) by 0.02 eV (1.4%), and more held layers by 0.09 eV (6.0%), where the percentages are of those energies' mean size. The film is taken to be this form of the crystal, though it may grow in another, or be amorphous. The clean slab has no moment in rev-vdW-DF2, but r²SCAN+rVV10 has a magnetic state that is 5 meV an atom lower, which isn't used.", "method": "Plane-wave PAW DFT in our DFT code. rev-vdW-DF2 made the structures and vibrations, from starts that learned potentials proposed, and r²SCAN+rVV10, optB88-vdW and RPBE are single points on those structures. optB88-vdW is close kin to rev-vdW-DF2, so their agreement shows little, and RPBE has no dispersion, so it binds large fragments too weakly. A star marks what is adsorbed. Each fragment is alone in its cell on a clean face, where a film that grows is crowded and rough. Energies are electronic, with no zero-point energy unless they say so. The slab is Al64Ti48, with its lowest 64 atoms held, in a cell of 1.83 nm² by 27.5 Å, with a dipole correction. Its k-mesh is 2×2 shifted for structures and 2×2 shifted for energies, which are extrapolated from a Gaussian smearing of 0.2 eV. Each energy had a search for lower electronic states. rev-vdW-DF2's also tested for a magnet, and the other methods have spin only where it found one. Wavenumbers are with the slab held still, so by the reduced mass the stretch of a bond to one of its atoms is too low, by up to about half where that atom is much the lighter. Reactants and products are each at their lowest found, and apart, from runs that aren't among those timed here. For a metal complex that any cycle doses, a whole silane, H2, O2, O3 and N2O, that is only among the forms in which it lands from the gas. Free molecules and solids were relaxed in rev-vdW-DF2 too, in cells and meshes of their own, and each method has one cutoff for them and the slab. Atoms count as bonded within 1.22 times the sum of their covalent radii plus 0.1 Å, and hollows of different stacking aren't told apart.", "search": "The learned potential PET-MAD began 18 scans and 40 guesses with the bonds half made, and refined the lowest, which it also tried at 24 other places. Another learned potential climbed from 32 copies of the lowest tops. DFT tried 4 of the lowest paths, and a lower one may exist. Moves between sites and conformers are taken to be faster than the step. One calculator jumped between all these structures, which is the likely cause of any warning on its trajectory's energy.", "known_errors": ["Against 15 barriers of small molecules on Ru, Rh, Ir and NiAl, derived from measurements (three are those of functionals that match molecular beams, one of them RPBE), the mean absolute error was 0.41 eV (46% of the mean size) in rev-vdW-DF2, 0.50 (55%) in r²SCAN+rVV10, 0.35 (39%) in optB88-vdW and 0.16 (18%) in RPBE. On average rev-vdW-DF2 put the 7 from the gas 0.56 eV (77%) too low, the 5 splittings on the surface 0.29 eV (31%) too low and the 3 recombinations 0.28 eV (22%) too high. In rev-vdW-DF2, 29 differences between them of over 0.2 eV (0.87 on average) were 58% off, and 86% had the right sign. So rev-vdW-DF2 missed our pass mark (0.2 eV and 25%, with differences under 50% off and 85% right in sign). RPBE met it. Trends between faces are barely tested. No measured case had a halogen, a precursor or a large ligand, or was on Mo or a silicide.", "In all 26 whole reactions that were checked against tabulated enthalpies (of metal halides, carbonyls and RuO₄), all four methods put the way from the gaseous precursor to the film too far uphill, by a mean 1.6 to 1.9 eV a molecule (47% to 57% of the mean size). Their spread doesn't show this error, and how it's shared among the steps is unknown.", "A random 162 steps were searched again on PET-MAD alone, about three times as hard and from another seed. In rev-vdW-DF2 its top was over 0.1 eV lower (about 14% of a typical barrier) in 24, and that much higher in 11. Only 10 of the lower ones were converged saddles that lead to the products, and those were at most 0.5 eV lower.", "As a test of the program alone, VASP made r²SCAN+rVV10 single points on the same structures for 1099 steps of smaller fragments without spin. Its barriers differed from our DFT code's by a mean 0.004 eV (0.6% of their mean size), and by at most 0.03."], "outcome": "The top is a saddle that was converged on DFT's forces, with a negative curvature along its mode. DFT relaxations from its two sides gave the structures before and after it. Those could stop at 0.05 eV/Å, so either may be a shelf and no true minimum.", "top_above_the_reactants_eV": {"rev-vdW-DF2": 0.03, "r²SCAN+rVV10": 0.12, "optB88-vdW": 0.02, "RPBE": 0.07, "range": "0.10 eV, of values near zero (0.10 eV without RPBE)"}, "top_above_the_free_molecule_eV": {"rev-vdW-DF2": -1.09, "r²SCAN+rVV10": -1.17, "optB88-vdW": -1.16, "RPBE": 0.59, "range": "1.76 eV, 176% of their mean size (0.08 eV without RPBE)", "signs": "differ, but only by RPBE's"}, "reaction_energy_eV": {"rev-vdW-DF2": -0.36, "r²SCAN+rVV10": -0.27, "optB88-vdW": -0.35, "RPBE": -0.57, "range": "0.30 eV, 77% of their mean size (0.09 eV without RPBE)", "signs": "agree"}, "rates": {"about": "By transition-state theory, at kT/h over the highest in free energy of the top and the two sides, with no tunnelling, diffusion or count of equivalent paths. Where two fragments meet, a constant is per site, and is to be multiplied by both coverages. The adsorbate's atoms vibrate harmonically on a rigid slab, with imaginary modes and those under 50 cm⁻¹ raised to that, which understates the entropy of what is loosely bound.", "°C": [200, 300, 400], "forward": {"rev-vdW-DF2_zero_point_change_to_the_top_eV": -0.04, "rev-vdW-DF2_prefactor_over_the_top_at_300_°C_per_s": "6.3e+12", "log10_rate_constant_per_s": {"rev-vdW-DF2": [12.8, 12.9, 12.9], "r²SCAN+rVV10": [11.9, 12.1, 12.2], "optB88-vdW": [13.0, 13.0, 13.0], "RPBE": [12.5, 12.6, 12.6], "range": [1.1, 0.9, 0.8], "range_without_RPBE": [1.1, 0.9, 0.8]}}, "backward": {"rev-vdW-DF2_zero_point_change_to_the_top_eV": 0.02, "rev-vdW-DF2_prefactor_over_the_top_at_300_°C_per_s": "4.9e+11", "log10_rate_constant_per_s": {"rev-vdW-DF2": [7.2, 8.0, 8.6], "r²SCAN+rVV10": [7.4, 8.1, 8.6], "optB88-vdW": [7.5, 8.2, 8.7], "RPBE": [4.7, 5.9, 6.8], "range": [2.8, 2.3, 1.9], "range_without_RPBE": [0.3, 0.2, 0.1]}}, "from_the_gas": {"about": "Of an ideal gas that is trapped at every collision, and then either leaves or takes this step, on 15 sites a nm².", "collisions_per_site_and_s_at_10_Pa": [5700.0, 5200.0, 4800.0], "log10_chance_per_collision": {"rev-vdW-DF2": [0.0, 0.0, 0.0], "r²SCAN+rVV10": [0.0, 0.0, 0.0], "optB88-vdW": [0.0, 0.0, 0.0], "RPBE": [-13.4, -12.2, -11.3], "range": [13.4, 12.2, 11.3], "range_without_RPBE": [0.0, 0.0, 0.0]}}}, "in_rev-vdW-DF2": {"apart": {"Al(CH3CH(CH2)CH3)3*": "Al to 2 Al and 1 Ti; C to 1 Al (×2)", "Al(CH3CH(CH2)CH3)2*": "Al to 3 Al and 1 Ti; C to 1 Al", "CH3CH(CH2)CH3*": "C to 1 Al"}, "along_the_path": {"before": {"eV_against_the_top_on_the_structures_mesh": -0.02, "parting_Al1–C15_Å": 2.22, "bonded": "Al to 2 Al and 1 Ti; C to 1 Al"}, "top": {"eV_against_the_top_on_the_structures_mesh": 0.0, "parting_Al1–C15_Å": 2.56, "bonded": "Al to 2 Al and 1 Ti; C to 1 Al"}, "after": {"eV_against_the_top_on_the_structures_mesh": -0.07, "parting_Al1–C15_Å": 3.38, "bonded": "Al to 4 Al and 1 Ti; C to 1 Al"}}, "at_the_top": {"bonds_to_the_slab_Å": {"Al1–Al(s)": [2.73, 2.89], "Al1–Ti(s)": [2.99], "C15–Al(s)": [2.13]}, "own_bonds_Å": {"Al1–C2": 2.02, "C2–C5": 1.53, "C5–C7": 1.53, "C5–C11": 1.53, "C15–C18": 1.54, "C18–C20": 1.53, "C18–C24": 1.54, "Al1–C28": 2.06, "C28–C31": 1.55, "C31–C33": 1.53, "C31–C37": 1.53}, "bader_charge_e": -0.81, "bader_charges_e": {"Al1": 1.56, "C2": -0.64, "C5": 0.07, "C7": 0.02, "C11": 0.01, "C15": -0.76, "C18": 0.09, "C20": 0.01, "C24": 0.02, "C28": -0.67, "C31": 0.08, "C33": 0.02, "C37": 0.02}, "work_function_eV": {"clean": 4.27, "with_it": 4.11}, "d_band_centre_of_the_bonded_atoms_when_clean_eV": 1.13, "largest_move_of_a_slab_atom_Å": 0.36, "wavenumbers_cm-1": "46i 34 45 49 61 65 73 80 87 95 101 107 120 135 159 171 206 223 231 242 245 247 274 277 292 317 336 354 382 386 391 412 417 498 530 546 598 604 630 802 803 809 889 897 903 920 922 927 938 940 943 981 992 1008 1041 1048 1066 1137 1143 1148 1150 1157 1165 1183 1191 1228 1288 1290 1294 1309 1314 1318 1340 1341 1342 1348 1358 1360 1369 1370 1386 1416 1420 1429 1432 1433 1438 1439 1445 1446 1449 1450 1456 2715 2808 2818 2855 2880 2888 2901 2904 2913 2915 2920 2922 2926 2937 2951 2952 2969 2974 2976 2981 2984 2987 2990 2992 2993 3004 3019", "structure_Å": "Al1 0.00 0.00 1.75; C2 -1.57 0.49 2.93; H3 -1.24 0.32 3.98; H4 -2.36 -0.26 2.76; C5 -2.20 1.89 2.86; H6 -2.44 2.10 1.79; C7 -3.53 1.94 3.62; H8 -4.01 2.93 3.52; H9 -4.24 1.19 3.24; H10 -3.38 1.75 4.69; C11 -1.26 2.99 3.35; H12 -0.31 2.99 2.79; H13 -1.02 2.84 4.41; H14 -1.71 3.98 3.24; C15 -0.10 -2.47 2.42; H16 0.30 -3.47 2.12; H17 0.82 -2.01 2.84; C18 -1.09 -2.74 3.58; H19 -1.32 -1.79 4.08; C20 -2.41 -3.35 3.12; H21 -2.92 -2.71 2.38; H22 -2.24 -4.33 2.64; H23 -3.09 -3.51 3.97; C24 -0.43 -3.66 4.62; H25 0.52 -3.24 4.99; H26 -0.21 -4.64 4.18; H27 -1.09 -3.81 5.49; C28 1.81 0.42 2.65; H29 2.38 1.23 2.13; H30 2.47 -0.47 2.55; C31 1.79 0.87 4.13; H32 0.99 1.62 4.26; C33 1.50 -0.30 5.07; H34 0.52 -0.76 4.86; H35 1.50 0.03 6.12; H36 2.27 -1.08 4.96; C37 3.12 1.54 4.51; H38 3.96 0.83 4.38; H39 3.32 2.41 3.87; H40 3.12 1.87 5.56; Ti(s) -0.33 0.25 -1.21; Al(s) 2.02 1.14 0.03; Al(s) -0.48 -2.28 0.33"}}, "notes": ["Whatever has over nine atoms other than H is in a wider cell than the rest. Each energy is taken against its own cell's clean slab.", "In RPBE the reactant lies above the free molecule at this structure, so that method's rates here mean little."], "run_times": ["a search for a fragment's poses with the learned potential PET-MAD (152 atoms): 2,538 s on 16 vCPUs (AMD EPYC).", "a search for a step's saddles with the learned potential PET-MAD (152 atoms): 3,921 s on 16 vCPUs (Intel Xeon).", "rev-vdW-DF2 search for a saddle and its ends in our DFT code, with the learned potential PET-MAD choosing the steps, 2 runs (152 atoms): 599 to 1,471 s each on 16 vCPUs (AMD EPYC, Intel Xeon).", "rev-vdW-DF2 relaxation of a slab in our DFT code (112 atoms): 58 s on 16 vCPUs (AMD EPYC).", "rev-vdW-DF2 single point on a slab in our DFT code, with a search for lower electronic states, 3 runs (112 to 152 atoms): 32 to 646 s each on 16 vCPUs (AMD EPYC).", "r²SCAN+rVV10 single point on a slab in our DFT code, with a search for lower electronic states, 2 runs (112 to 152 atoms): 96 to 147 s each on 16 vCPUs (AMD EPYC).", "optB88-vdW single point on a slab in our DFT code, with a search for lower electronic states, 2 runs (112 to 152 atoms): 53 to 83 s each on 16 vCPUs (AMD EPYC).", "RPBE single point on a slab in our DFT code, with a search for lower electronic states, 2 runs (112 to 152 atoms): 35 to 67 s each on 16 vCPUs (AMD EPYC, Intel Xeon).", "searches for saddles and their ends with a learned potential, and not DFT (152 atoms): 28 s on one shared H100.", "rev-vdW-DF2 force constants of an adsorbate by finite differences in our DFT code, 7 runs (152 atoms): 991 to 1,853 s each on 16 vCPUs (AMD EPYC, Intel Xeon)."]}